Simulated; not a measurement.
{"formula": "BaTl3", "space_group": "Cmcm", "property": "Bader charges", "method": {"name": "r²SCAN, with Bader's analysis of the density", "program": "our DFT code", "known_error": "In our tests on over 100 crystals, our DFT code's and VASP's mean charges of an element differed by 0.01 e in the median, and by about 0.3 e at most, in perchlorates, where our DFT code's match a calculation with all the electrons."}, "notes": ["A Bader charge is not an oxidation state: in a salt it's usually smaller, and in an alloy it also counts how the atoms share the space.", "Our own script averages the atoms' charges, and gives any maximum of the density on a bond between two like atoms of a non-metal or metalloid to those atoms.", "Electrons between the atoms, as in an electride, count as an atom's unless the density has a maximum there.", "The values leave out spin–orbit coupling."], "values": {"mean_charges_e": {"Ba": 1.21, "Tl": -0.4}, "mean_basin_volumes_Å3": {"Ba": 30.2, "Tl": 33.9}}, "structure": {"cell": {"a": 7.119, "b": 14.141, "c": 5.248}, "sites": [["Ba", "4c", 0, 0.1911, 0.25], ["Tl", "4c", 0, 0.6253, 0.25], ["Tl", "8g", 0.2371, 0.9329, 0.25]], "relaxed_in": "r²SCAN", "starting_structure": "a calculated one from the Materials Cloud three-dimensional crystals database, as copied in the data set Massive Atomic Diversity"}, "ground_state": {"method": "r²SCAN", "program": "our DFT code", "energy_above_hull_meV_per_atom": 4, "magnetic_order": "none"}, "run_times": {"this_property": ["Our DFT code, r²SCAN single point with Bader charges (8 atoms, 360 k-points): 23 s on 4 vCPUs (AMD EPYC)."]}}